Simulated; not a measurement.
{"formula": "Ba2Sr3As4", "space_group": "P2_1/c", "property": "point defect", "of": {"defect": "As vacancy", "site": ["As", "4e", 0.003, 0.1085, 0.6097]}, "method": {"name": "DD-RSH-CAM supercell at one k-point, with the atoms held where r²SCAN+rVV10 left them after a search in PBEsol, and corrected for its size", "program": "VASP 6.6.1, with our DFT code for the band gap and the permittivities, and pydefect 0.10.1 for the correction", "known_error": "This sort of defect wasn't checked systematically, but donors' levels deeper than 0.1 eV were 0.4 eV from measured ones on average, and anion vacancies' 0.2 eV."}, "notes": ["VASP then ran DD-RSH-CAM on four of the defect's structures and on the perfect cell, with the atoms held. Those are the states that were stable in r²SCAN or might become so, and the hybrid hasn't tested any other charge. The valence-band top is the perfect cell's highest level, moved by r²SCAN's step from its k-point to the true top, and the gap of 1.4 eV is DD-RSH-CAM's by our DFT code. DD-RSH-CAM's share of exact exchange falls from 100% at short range to 12% at long range, which is the inverse of the crystal's electronic permittivity, and is half way between at 0.4 Å."], "caution": "Some of these results are doubtful; see the notes after them.", "values": {"host_band_gap_eV": 1.4, "stable_charges": null, "transition_levels": [{"charges": "+1/-1", "above_valence_band_eV": null, "below_conduction_band_eV": null}, {"charges": "-1/-2", "above_valence_band_eV": null, "below_conduction_band_eV": null}]}, "structure": {"cell": {"a": 8.911, "b": 8.352, "c": 8.284, "beta": 114.13}, "sites": [["Ba", "4e", 0.3058, 0.1785, 0.4529], ["Sr", "2a", 0, 0, 0], ["Sr", "4e", 0.2854, 0.6516, 0.288], ["As", "4e", 0.003, 0.1085, 0.6097], ["As", "4e", 0.3954, 0.5349, 0.6785]], "relaxed_in": "r²SCAN+rVV10", "starting_structure": "a guess, made by putting other elements into another crystal's structure, and relaxing or resizing it with learned potentials"}, "ground_state": {"method": "r²SCAN+rVV10", "program": "our DFT code", "energy_above_hull_meV_per_atom": 0, "magnetic_order": "none"}, "notes_on_the_results": {"notes": ["Charges from +3 to −3 were calculated, in a supercell of 54 atoms whose images lie 11.8 Å apart. There, at one k-point, VASP relaxed 15 defect structures with PBEsol, and then, with r²SCAN+rVV10, the best at each charge that the defect held. A relaxation stops, often at its first step in the second functional, once it is predicted to gain under 4 meV more in the first or 8 meV in the second, and that gain is counted. One that runs out of steps may have up to 50 meV left. The size correction (after Kumagai and Oba) uses a static permittivity of 18 to 21 by axis. Of two sites it is on the one that is lowest at a charge of +1, by 0.66 eV in PBEsol. Its other charges were started only there, and on another site its levels may differ.", "The study in r²SCAN has these doubts. At a charge of −1, but for the move of the conduction-band bottom to HSE06's, electrons are bound hardly more deeply than in the perfect crystal, if at all, and may lie on the host. So that charge isn't counted. Whether a charge more negative than +1 is stable isn't known, since that turns on an energy that this method can't give. The hybrid ran only on its structures, so a level beside a charge of −1 isn't settled here either.", "As the Fermi level rises through the gap, the defect's charge seems to go from +1 to −1, then −2. (+1/−1) isn't settled: at a charge of 0, its electron might trap itself in so polar a crystal, and no distortion that would trap it was calculated. Whatever that state's energy, the charges +1 and −1 cross 0.91 eV above the valence-band top and 0.49 eV below the conduction-band bottom, so the donor level is at least that deep. The charge of −1 may not be stable at all, since the state at a charge of 0 may lie lower. (−1/−2) isn't settled, and came out 1.23 eV above the valence-band top and 0.17 eV below the conduction-band bottom.", "Counting from the valence-band top, the study from r²SCAN+rVV10's energies, in HSE06's gap of 1.3 eV, has (+1/−1) unsettled at 0.76 eV; (−1/−2) at 1.09 eV. That puts (−1/−2) 0.20 eV below HSE06's conduction-band bottom. Not all of that study's levels are settled.", "At a charge of +1, its nearest As (at first 2.55 Å away) moves about 0.1 Å inwards. At a charge of −1, its nearest As (at first 2.55 Å away) moves about 0.15 Å inwards. At a charge of −2, with one unpaired electron and 59% of the atoms' spin on one Ba, one As and three Sr, its nearest As (at first 2.55 Å away) moves about 0.1 Å outwards.", "So near the conduction-band bottom, and at so high a charge, (−1/−2) may not lie in the gap at all, given the error of the correction for the cell's size.", "The remaining notes are on the crystal's structure and ground state.", "At its size, the gap in r²SCAN+rVV10 is typically 20 to 40% too narrow, by our tests, and can be under half the real one."]}, "run_times": {"this_property": ["Our DFT code, r²SCAN DFPT permittivity and Born charges with their ground state (18 atoms, 40 k-points, 192-point k-mesh for the field's response in a reduced basis): 13 min on 16 vCPUs (Intel Xeon).", "Our DFT code, RPA@r²SCAN dielectric matrix at one q-point with its ground state (18 atoms, 1 k-point, 2,347 empty bands, 100 eV screening cutoff): 43 s on 16 vCPUs (AMD EPYC).", "Our DFT code, DD-RSH-CAM single point (18 atoms, 36 k-points): 5.9 min on 32 vCPUs (AMD EPYC).", "Our DFT code, DD-RSH-CAM's screened stand-in single point with band energies (18 atoms, 36 k-points, bands at 8 k-points): 9.1 min on 32 vCPUs (AMD EPYC).", "Our DFT code, r²SCAN single point (18 atoms, 16 k-points): 13 s on 4 vCPUs (Intel Xeon).", "Our DFT code, r²SCAN single point (18 atoms, 72 k-points): 20 s on 16 vCPUs (Intel Xeon).", "Our DFT code, r²SCAN single point with band energies, 4 runs (18 atoms, 16 k-points): from 10 s (bands at 20 k-points) to 20 s (bands at 55 k-points) on 16 vCPUs (Intel Xeon), summing to 61 s.", "Our DFT code, r²SCAN single point with band energies, 3 runs (18 atoms): from 24 s (16 k-points, bands at 5 k-points) to 43 s (36 k-points, bands at 4 k-points) on 4 vCPUs (Intel Xeon), summing to 92 s.", "Our DFT code, HSE06 single point with band energies (18 atoms, 36 k-points, bands at 7 k-points): 10 min on 32 vCPUs (Intel Xeon).", "Our DFT code, r²SCAN DFPT Γ-point phonons, permittivity and Born charges with their ground state (18 atoms, 40 k-points, 192-point k-mesh for the field's response in a reduced basis): 27 min on 16 vCPUs (Intel Xeon).", "pydefect, finite-size charge corrections, 20 runs: 2 to 3 s each on 4 vCPUs (AMD EPYC), summing to 41 s.", "Its runs, timed or not, include those on the perfect crystal, and the semilocal search for the defect's structures."]}}